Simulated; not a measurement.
{"material": "amorphous SiO₂/largely crystalline HfO₂ with an oxide layer of 75% Ti and 25% Sn", "family": "dipole layers between amorphous silica and largely crystalline hafnia", "design": {"dopant": "Sn", "codopant": "Ti", "share": 75}, "added_cations_1e14_per_cm2": {"Sn": 1.81, "Ti": 5.44}, "method": "Learned potentials made this structure. NEP89 quenched the two films, and PET-MAD relaxed them, and then, with every mass set to 25 u, melted the middle of the stack at 5000 K, held it at 3200 K for 4.5 ps, cooled it to 1400 K in 9 ps and then to 100 K, and relaxed it. r²SCAN at 500 eV (PAW, Γ point, dipole correction) then relaxed it for up to 12 steps, towards 0.12 eV/Å. Atoms tagged 0 stayed where the potentials put them, and those tagged 2 moved as one body. The undoped stacks' and crystalline oxides' values were calculated beforehand in the DFT code, with the same PAW files. A threshold shift is the vacuum step of a blank, which is the same stack with a layer of HfO₂, less this stack's.", "check_against_measurements": "This method missed its check: for six elements, differences between mean shifts were 0.32 V off, where 0.25 was allowed and predicting no change gives 0.44. That supports a large change's direction, and not its size. The other quantities are unchecked. No measured shift was compared for Sn. Measured with Ti alone, in other stacks: about +0.25 V for 1 nm of its oxide (Maeng et al., Applied Physics Letters 96, 082905, 2010).", "limits": "There is no silicon channel, gate metal or fixed charge, and the layer was put at the interface by hand. The potentials have no explicit long-range electrostatics. PET-MAD's energies favour large dipoles more than r²SCAN's do, so it probably exaggerates differences between layers. The slab's free faces can set its gap. The melt's height is fixed by an assumed volume for each oxide, which the added thickness mostly repeats.", "note": "This is one small glass. Its step scatters from glass to glass by 0.6 to 1.2 V, depending on the layer, so only the mean of many is a prediction. A state's shares are as the DFT code divides it among the atoms, and another division would give other shares.", "zero_of_the_shifts": "The blank only adds HfO₂ to HfO₂, which should shift nothing, yet its vacuum step lies 0.26 ± 0.05 V from that of the stack with no layer, for an unknown cause. So the zero of these shifts is unsure by about that much, and those from the blank were mostly more negative than the measured ones. This layer's mean shift is negative from the blank and positive from the stack with no layer, so the calculation doesn't show which way it moves a threshold.", "threshold_shift_of_all_cells_V": {"mean": -0.15, "standard_error": 0.065, "cells": 123, "mean_from_the_stack_with_no_layer": 0.126}, "r2SCAN": {"vacuum_step_hafnia_less_silica_eV": -1.959, "slab_gap_eV": 1.441, "highest_filled_state_shares": {"Si": 0.06, "O": 0.94, "Hf": 0.0, "Ti": 0.0, "Sn": 0.0}, "lowest_empty_state_shares": {"Si": 0.01, "O": 0.23, "Hf": 0.01, "Ti": 0.71, "Sn": 0.04}, "threshold_shift_V": -0.063, "largest_force_left_eV_per_angstrom": 0.847, "dopants": {"Sn": {"effective_coordination_number": 4.31, "oxygen_bond_angstrom": 1.999, "share_of_its_oxygens_on_Si": 0.2, "share_of_its_oxygens_on_Hf": 0.3}, "Ti": {"effective_coordination_number": 4.37, "oxygen_bond_angstrom": 1.881, "share_of_its_oxygens_on_Si": 0.36, "share_of_its_oxygens_on_Hf": 0.4}}, "Si_O_Si_bridges": 42, "oxygens_on_one_Si": 12, "O_O_bonds": 0}, "structure_from_the_learned_potentials": {"cell_angstrom": [10.5, 10.5, 29.0], "elements": "Si O Si O Si O Si Si O O O Si O Si O O O Si O O O O Si O Si O O O O Si O O O O O O Si Si Si Si Si O O O O O Si O O O O O O O O O Si O O O Si Si O O O Si O Si O O Si Si O O Hf Hf O O Hf O Hf O O O O Hf Hf O Hf O Hf O O Hf O O O O O Hf O Hf O O O O Hf O O O O Hf O O Hf O O Hf Hf O O Hf O Hf Hf O Hf O O O Hf O O O Hf O O O O O O Hf Hf O O Ti O O Ti Sn O O O O O O Sn Ti Ti Ti O O O Ti O O O O", "tags": "010100001111110111111101100110010010111010000111100000100001010011010010121221122121122112221112211121211111221211112211122212121221221222121222111111111111111111111111", "positions_angstrom": [[3.743, 9.258, 7.295], [5.377, 0.836, 13.102], [0.996, 9.025, 6.454], [3.171, 10.132, 12.262], [5.669, 6.847, 7.461], [3.729, 0.395, 7.509], [1.188, 6.043, 6.134], [9.689, 3.949, 5.903], [6.561, 10.367, 15.337], [8.151, 5.213, 14.724], [7.076, 3.853, 12.676], [8.698, 1.457, 9.358], [4.917, 5.499, 12.574], [1.326, 5.781, 10.929], [6.398, 7.084, 8.886], [4.697, 3.383, 10.983], [3.708, 3.424, 13.41], [3.937, 4.297, 12.042], [1.666, 7.027, 9.956], [9.011, 0.431, 10.582], [4.309, 8.74, 15.637], [2.526, 1.984, 10.147], [3.985, 4.706, 6.256], [8.383, 1.468, 13.033], [4.762, 10.448, 11.89], [5.349, 4.508, 5.33], [6.988, 3.467, 7.164], [8.439, 2.887, 10.143], [0.29, 0.316, 12.561], [10.188, 5.199, 8.569], [9.614, 4.097, 7.53], [8.302, 9.456, 12.649], [8.946, 6.193, 8.853], [3.477, 3.138, 6.494], [2.604, 4.942, 11.416], [4.702, 2.614, 8.576], [4.231, 3.408, 14.927], [7.171, 8.394, 12.114], [4.084, 2.169, 10.04], [4.295, 1.884, 7.191], [8.133, 3.965, 11.317], [2.595, 9.152, 6.146], [4.532, 5.652, 7.506], [8.241, 4.316, 5.198], [0.747, 9.041, 8.064], [0.313, 4.854, 10.033], [0.974, 7.143, 13.731], [7.88, 7.802, 10.781], [0.73, 6.439, 12.305], [8.18, 1.117, 6.159], [0.695, 7.567, 5.787], [9.844, 1.242, 8.169], [0.072, 10.287, 5.966], [0.232, 5.026, 5.317], [1.303, 9.405, 10.606], [2.716, 5.594, 5.731], [6.854, 4.629, 6.012], [5.634, 1.477, 6.379], [7.288, 1.22, 8.57], [4.865, 0.769, 10.519], [9.772, 1.103, 6.517], [9.144, 0.283, 12.191], [5.046, 8.304, 6.959], [3.22, 8.6, 8.688], [7.419, 5.249, 10.644], [7.665, 6.578, 9.752], [6.85, 6.189, 6.522], [1.712, 8.508, 9.304], [0.929, 5.877, 7.745], [10.278, 2.436, 5.719], [1.585, 9.837, 12.117], [7.044, 1.832, 7.074], [4.043, 6.111, 17.318], [3.118, 3.015, 21.79], [5.71, 1.282, 18.513], [1.87, 6.507, 23.376], [5.973, 4.762, 23.8], [7.639, 2.551, 15.239], [3.169, 10.054, 19.563], [0.723, 4.758, 23.802], [1.87, 3.009, 23.376], [4.49, 1.058, 20.075], [8.368, 3.009, 21.79], [9.559, 1.259, 20.155], [9.541, 9.977, 17.932], [9.781, 8.257, 22.272], [7.12, 3.01, 23.376], [1.531, 6.391, 18.68], [2.242, 3.508, 19.977], [0.725, 8.258, 23.796], [4.532, 8.261, 22.272], [5.647, 10.011, 21.986], [3.832, 4.697, 19.974], [2.976, 7.51, 16.289], [10.467, 4.891, 16.398], [0.725, 1.26, 23.799], [8.367, 6.513, 21.789], [2.874, 8.36, 18.235], [0.661, 4.586, 20.314], [5.804, 4.966, 17.428], [3.166, 4.763, 23.748], [7.816, 6.73, 19.332], [0.396, 6.506, 21.986], [7.088, 0.004, 17.846], [4.254, 8.381, 20.21], [1.178, 9.9, 19.274], [8.239, 9.96, 19.642], [9.601, 8.275, 20.057], [0.398, 3.01, 21.986], [3.116, 10.009, 21.788], [7.53, 5.729, 17.274], [9.782, 4.758, 22.273], [8.649, 4.866, 19.768], [6.355, 3.201, 18.361], [0.372, 1.239, 18.546], [1.438, 3.498, 18.077], [8.417, 1.263, 23.748], [1.868, 10.008, 23.373], [0.558, 8.206, 18.42], [2.028, 1.544, 19.646], [0.901, 1.372, 16.602], [9.782, 1.26, 22.272], [5.974, 1.26, 23.801], [7.118, 6.51, 23.375], [8.159, 2.872, 19.698], [3.167, 8.26, 23.747], [3.686, 6.659, 19.337], [3.166, 1.262, 23.741], [7.004, 8.47, 19.607], [8.414, 4.761, 23.745], [4.532, 4.761, 22.273], [1.137, 8.64, 16.428], [8.417, 8.26, 23.748], [8.366, 10.011, 21.791], [10.409, 4.929, 18.485], [5.646, 3.01, 21.988], [3.117, 6.51, 21.789], [5.975, 8.263, 23.799], [7.053, 1.205, 20.014], [0.394, 10.009, 21.986], [5.836, 6.089, 19.131], [4.534, 1.26, 22.27], [7.12, 10.01, 23.377], [5.646, 6.512, 21.985], [5.724, 9.109, 11.842], [8.156, 9.762, 16.368], [1.265, 8.782, 13.42], [2.731, 0.31, 14.99], [4.332, 0.057, 15.716], [0.842, 10.287, 15.267], [2.226, 6.664, 14.64], [5.002, 2.008, 15.382], [4.133, 0.293, 17.58], [9.497, 2.89, 18.254], [9.409, 10.36, 15.176], [6.955, 7.137, 13.158], [8.946, 3.389, 13.991], [6.722, 1.31, 14.286], [6.421, 5.435, 13.546], [9.031, 6.329, 15.898], [9.477, 4.096, 12.22], [2.918, 3.596, 15.854], [9.545, 6.791, 17.982], [1.131, 3.32, 16.112], [5.356, 4.628, 15.239], [0.278, 2.945, 14.589], [10.139, 7.043, 14.638], [8.136, 8.027, 16.168]]}, "structure_after_r2SCAN": {"cell_angstrom": [10.5, 10.5, 29.0], "elements": "Si O Si O Si O Si Si O O O Si O Si O O O Si O O O O Si O Si O O O O Si O O O O O O Si Si Si Si Si O O O O O Si O O O O O O O O O Si O O O Si Si O O O Si O Si O O Si Si O O Hf Hf O O Hf O Hf O O O O Hf Hf O Hf O Hf O O Hf O O O O O Hf O Hf O O O O Hf O O O O Hf O O Hf O O Hf Hf O O Hf O Hf Hf O Hf O O O Hf O O O Hf O O O O O O Hf Hf O O Ti O O Ti Sn O O O O O O Sn Ti Ti Ti O O O Ti O O O O", "tags": "010100001111110111111101100110010010111010000111100000100001010011010010121221122121122112221112211121211111221211112211122212121221221222121222111111111111111111111111", "positions_angstrom": [[3.743, 9.258, 7.295], [5.316, 0.987, 13.268], [0.996, 9.025, 6.454], [3.502, 10.108, 11.976], [5.669, 6.847, 7.461], [3.729, 0.395, 7.509], [1.188, 6.043, 6.134], [9.689, 3.949, 5.903], [7.003, 10.915, 14.899], [8.388, 5.61, 14.322], [7.043, 3.764, 12.601], [8.701, 1.525, 9.327], [5.074, 5.814, 12.288], [1.311, 5.878, 10.907], [6.398, 7.084, 8.886], [4.794, 3.688, 10.783], [3.934, 3.746, 13.253], [4.067, 4.585, 11.858], [1.536, 7.179, 9.992], [9.167, 0.552, 10.525], [4.559, 9.265, 15.036], [2.789, 1.868, 10.527], [3.985, 4.706, 6.256], [8.572, 1.633, 12.813], [5.034, 10.67, 11.867], [5.349, 4.508, 5.33], [6.988, 3.467, 7.164], [8.408, 2.988, 10.07], [0.596, 0.601, 12.453], [10.188, 5.199, 8.569], [9.614, 4.097, 7.53], [8.753, 9.516, 12.53], [8.946, 6.193, 8.853], [3.477, 3.138, 6.494], [2.677, 5.164, 11.327], [4.702, 2.614, 8.576], [4.574, 3.846, 14.713], [7.49, 8.636, 11.995], [4.241, 2.28, 10.118], [4.295, 1.884, 7.191], [8.14, 3.963, 11.334], [2.595, 9.152, 6.146], [4.532, 5.652, 7.506], [8.241, 4.316, 5.198], [0.747, 9.041, 8.064], [0.364, 4.886, 10.016], [1.158, 7.444, 13.533], [8.026, 7.959, 10.63], [0.724, 6.475, 12.318], [8.18, 1.117, 6.159], [0.695, 7.567, 5.787], [9.844, 1.242, 8.169], [0.072, 10.287, 5.966], [0.232, 5.026, 5.317], [1.389, 9.687, 10.422], [2.716, 5.594, 5.731], [6.854, 4.629, 6.012], [5.634, 1.477, 6.379], [7.288, 1.22, 8.57], [5.331, 1.143, 10.642], [9.772, 1.103, 6.517], [9.425, 0.44, 12.113], [5.046, 8.304, 6.959], [3.22, 8.6, 8.688], [7.504, 5.426, 10.863], [7.699, 6.652, 9.756], [6.85, 6.189, 6.522], [1.715, 8.6, 9.284], [0.929, 5.877, 7.745], [10.278, 2.436, 5.719], [1.891, 10.137, 11.85], [7.044, 1.832, 7.074], [4.402, 6.665, 16.864], [3.43, 3.433, 21.292], [5.941, 1.712, 17.981], [2.181, 6.925, 22.878], [6.284, 5.18, 23.302], [8.124, 2.906, 15.082], [3.475, 10.504, 19.01], [1.034, 5.176, 23.305], [2.182, 3.428, 22.878], [4.785, 1.503, 19.589], [8.679, 3.427, 21.293], [9.821, 1.663, 19.695], [9.801, 10.385, 17.482], [10.093, 8.676, 21.774], [7.431, 3.428, 22.879], [1.769, 6.784, 18.1], [2.485, 3.909, 19.528], [1.037, 8.676, 23.299], [4.844, 8.68, 21.774], [5.958, 10.429, 21.489], [4.063, 5.105, 19.407], [3.297, 8.03, 15.828], [10.696, 4.967, 15.845], [1.036, 1.678, 23.301], [8.678, 6.931, 21.292], [3.118, 8.753, 17.769], [0.911, 5.026, 19.802], [6.031, 5.4, 17.092], [3.477, 5.181, 23.251], [8.111, 7.145, 18.923], [0.707, 6.924, 21.489], [7.343, 0.409, 17.4], [4.534, 8.812, 19.711], [1.466, 10.29, 18.798], [8.487, 10.387, 19.165], [9.885, 8.644, 19.543], [0.709, 3.428, 21.488], [3.428, 10.427, 21.291], [7.775, 6.098, 16.885], [10.094, 5.176, 21.775], [8.946, 5.277, 19.278], [6.609, 3.641, 17.976], [0.64, 1.609, 18.126], [1.681, 3.848, 17.655], [8.728, 1.681, 23.25], [2.18, 10.426, 22.876], [0.829, 8.638, 17.89], [2.293, 1.937, 19.224], [1.243, 1.756, 16.218], [10.094, 1.678, 21.775], [6.286, 1.678, 23.304], [7.43, 6.929, 22.877], [8.394, 3.287, 19.214], [3.478, 8.678, 23.249], [3.93, 7.102, 18.861], [3.478, 1.68, 23.244], [7.289, 8.881, 19.171], [8.725, 5.179, 23.247], [4.844, 5.179, 21.775], [1.5, 9.192, 15.952], [8.729, 8.678, 23.251], [8.678, 10.43, 21.293], [10.658, 5.291, 17.95], [5.958, 3.428, 21.49], [3.429, 6.928, 21.292], [6.287, 8.681, 23.301], [7.314, 1.615, 19.515], [0.705, 10.427, 21.489], [6.13, 6.502, 18.766], [4.846, 1.678, 21.773], [7.432, 10.428, 22.88], [5.957, 6.93, 21.487], [6.129, 9.469, 11.78], [8.382, 10.25, 15.928], [1.535, 8.991, 13.059], [2.958, 0.875, 14.432], [4.602, 0.57, 15.009], [1.113, 10.807, 14.775], [2.43, 6.941, 14.397], [5.39, 2.526, 15.255], [4.386, 0.67, 17.134], [9.744, 3.266, 17.799], [9.7, 10.733, 14.794], [7.119, 7.43, 13.033], [9.496, 3.935, 14.063], [7.121, 1.962, 13.928], [6.635, 5.695, 13.156], [9.022, 6.938, 15.543], [9.528, 4.17, 12.127], [3.358, 4.098, 15.737], [9.815, 7.19, 17.401], [1.564, 3.633, 15.724], [5.692, 5.077, 14.866], [0.79, 3.118, 14.146], [10.369, 7.533, 14.507], [8.1, 8.468, 15.719]]}, "run_times": ["melt and quench of 2 cells with the learned potential PET-MAD, 64 runs (168 atoms): 2,200 to 5,316 s each on 4 vCPUs (AMD EPYC, Intel Xeon).", "r²SCAN relaxation, 128 runs (168 atoms): 105 to 1,274 s each on 16 vCPUs (AMD EPYC, Intel Xeon).", "HSE06 single point, 4 runs (168 atoms): 670 to 1,073 s each on 16 vCPUs (AMD EPYC, Intel Xeon)."]}